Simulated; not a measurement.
{"formula": "Nb3CuN", "space_group": "Cmcm", "property": "orbital make-up of the electronic states", "method": {"name": "r²SCAN, with Löwdin's projections of the states", "program": "our DFT code", "known_error": "In our tests on 61 crystals, our DFT code and VASP agreed within 0.05 eV on a centre and 1 point on a share nine times in ten, but another choice of orbitals often changes a share by 10 to 60% of itself, and typically moves a centre by 0.1 eV, or by 0.3 for an early metal's d and 0.7 for a metal's p."}, "notes": ["Our DFT code projects the states on free atoms' orbitals, made orthogonal by Löwdin's method, and our own script averages over energy, so counts and shares are approximate.", "A shell's centre is the mean energy of the middle 80% of its filled states, over all its element's atoms, and its marks are the means around their 10% and 90% points. Its count includes its share of the bonds, so a formally empty shell has one too.", "What a shell has below the lowest energy that is counted, as in the 2s bands of N, O and F, is left out, so its count can be short.", "Energies are from the Fermi level, and states are counted down to −12 eV. A shell may have gaps between its marks, so its centre is a mean and needn't be a level. Weight in a distant band can pull a mark far out, and the centre too.", "Densities of states are of both spins, and are converged to about 5%, except beside narrow peaks and in dips. Those at the Fermi level are averaged over about 0.1 eV, so beside a steep edge they take in its tail.", "The rest of the states lies in shells that aren't named, such as most elements' outer s, or in no orbital, as between the atoms. Most metals' empty p shells aren't projected on, so their neighbours' counts and shares take in part of that weight."], "structure": {"cell": {"a": 3.192, "b": 10.593, "c": 8.351}, "sites": [["Nb", "4c", 0, 0.0497, 0.25], ["Nb", "8f", 0, 0.3663, 0.0479], ["Cu", "4c", 0, 0.7467, 0.25], ["N", "4a", 0, 0, 0]], "relaxed_in": "r²SCAN", "starting_structure": "a calculated one from the Alexandria database"}, "values": {"filled_shells": {"Nb 4d": {"electrons_per_atom": 4.0, "centre_eV": -2.44, "lower_mark_eV": -6.0, "upper_mark_eV": -0.4}, "Cu 3d": {"electrons_per_atom": 9.6, "centre_eV": -3.58, "lower_mark_eV": -4.1, "upper_mark_eV": -2.1}, "N 2p": {"electrons_per_atom": 4.0, "centre_eV": -6.02, "lower_mark_eV": -7.0, "upper_mark_eV": -3.8}}, "states_at_the_fermi_level_per_eV_per_atom": 0.65, "mean_states_per_eV_per_atom_in_ranges_from_the_fermi_level": {"−1.5 to 0 eV": 0.73, "−0.3 to 0 eV": 0.84, "0 to 0.3 eV": 0.52, "0 to 1.5 eV": 0.53}, "shares_at_the_fermi_level_percent": {"Nb 4d": 83, "Cu 3d": 7, "N 2p": 1, "the rest": 8}, "states_at_the_fermi_level_per_eV_per_atom_of_its_element": {"Nb 4d": 0.9, "Cu 3d": 0.23, "N 2p": 0.046}}, "ground_state": {"method": "r²SCAN", "program": "our DFT code", "energy_above_hull_meV_per_atom": 69, "magnetic_order": "none"}, "notes_on_the_results": {"notes": ["Within 1.5 eV of the Fermi level the density of states, per eV and atom and averaged over about 0.1 eV, is highest (1.09) at the lower end of that range. Within 1.5 eV of the Fermi level it is lowest (0.46) at +0.25 eV."]}, "run_times": {"this_property": ["Our DFT code, r²SCAN single point with density of states (10 atoms, 720 k-points, 3,528-point k-mesh for the density of states): 42 s on 16 vCPUs (AMD EPYC)."]}}